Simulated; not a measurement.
{"formula": "AgBi2SbS6", "space_group": "R3", "property": "refractive index and optical absorption", "method": {"name": "r²SCAN+rVV10 by independent particles, moved to HSE06's gap, without excitons, local fields, phonons or spin–orbit coupling", "program": "dft", "known_error": "In our tests on 54 crystals with direct gaps over 1.2 eV, it missed the refractive index measured below the gap by 3% on average, while Abbe numbers were about a quarter too high, and absorption near the edge was often only half the measured."}, "notes": ["If p, d or f levels of Bi and Sb form a band edge, spin–orbit coupling mixes them, which can brighten a weak or forbidden transition, though not one that parity forbids.", "The onsets share the error of HSE06's gap. In our tests on 80 compounds of Cu or Ag, HSE06 missed the measured gap by 0.35 eV on average, and was usually too narrow.", "Coordinates of k are in the reciprocal axes of the conventional cell.", "The remaining notes are on the crystal's structure and ground state.", "r²SCAN+rVV10 puts Cu's and Ag's filled d levels too high, so such a compound's gap is typically 0.6 to 1.1 eV too narrow, and can close."], "caution": "Some of these results are doubtful; see the notes after them.", "values": {"refractive_index_at_long_wavelengths": 3.21, "electronic_permittivity": 10.3, "refractive_index_at_589_nm": 3.44, "refractive_index_at_589_nm_by_polarisation": {"across c": 3.42, "along c": 3.48}, "birefringence_at_long_wavelengths": 0.137, "birefringence_at_589_nm": 0.064, "abbe_number": null, "onset_of_direct_absorption_at_1_per_μm_eV": 1.47, "onset_above_band_gap_eV": 0.18, "onset_of_direct_absorption_at_10_per_μm_eV": 2.41, "direct_absorption_at_589_nm_per_μm": 7.6, "efficiency_of_an_ideal_solar_cell_0.5_μm_thick_by_direct_absorption_percent": 27.4}, "structure": {"cell": {"a": 6.931, "c": 17.429}, "sites": [["Ag", "3a", 0, 0, 0], ["Bi", "3a", 0, 0, 0.2288], ["Bi", "3a", 0, 0, 0.7499], ["Sb", "3a", 0, 0, 0.4355], ["S", "9b", 0.0057, 0.4038, 0.1815], ["S", "9b", 0.0588, 0.6799, 0.0072]], "relaxed_in": "r²SCAN+rVV10", "starting_structure": "a calculated one from the Alexandria database"}, "ground_state": {"method": "r²SCAN+rVV10", "program": "dft", "energy_above_hull_meV_per_atom": 69, "magnetic_order": "none"}, "notes_on_the_results": {"notes": ["Every transition is moved up by 0.48 eV, which makes the least direct gap 1.47 eV, as in HSE06. The band gap in HSE06 is 1.29 eV, and without phonons nothing is absorbed between the two.", "The transition across r²SCAN+rVV10's least direct gap, at a point near k = (0.25, −0.22, 0.01), is weak: its Kane energy 2|p|²/m is 0.22 eV, as a mean over polarisations (0.33 across c and 0.02 along c). The first transition at that point whose mean Kane energy is 1 eV or more lies 1.45 eV higher.", "Up to 8 eV, the mean ε₂, smoothed by 0.1 eV, has peaks of 3.3 at 1.9 eV and 15 at 4.3 eV.", "Light of 589 nm lies above the direct gap, so the index there is the real part of a complex one, which we haven't tested and which can change fast with the wavelength. The mean index rises by 0.3128 from 656 to 486 nm, for an Abbe number of 7.8, which doesn't count, since the crystal absorbs at or near those wavelengths.", "Sunlight (AM1.5G) offers 36.0 mA/cm² above the band gap of 1.29 eV, of which a film 500 nm thick on a mirror, with no reflection at its front, absorbs 29.9 by direct transitions. With only the radiative loss of a perfect absorber with that gap, a film's efficiency would be 27.4%.", "Spin–orbit coupling, which is left out, narrows the least direct gap by 0.11 eV, and may move the onsets by as much."]}, "run_times": {"this_property": ["HSE06 single point with band energies (10 atoms, 4×4×4 k-mesh, bands at 2 k-points): 36 s on 16 vCPUs (AMD EPYC).", "HSE06 single point (10 atoms, 4×4×4 k-mesh): 18 s on 16 vCPUs (AMD EPYC).", "r²SCAN+rVV10 single point with independent-particle optics (10 atoms, 5×5×5 k-mesh, 95 bands, k·p interpolation between the k-points): 95 s on 4 vCPUs (AMD EPYC).", "r²SCAN+rVV10 single point with independent-particle optics (10 atoms, 5×5×5 k-mesh, 1 k-point for the optics, 16 empty bands): 61 s on 4 vCPUs (AMD EPYC).", "Together these used 25 vCPU-minutes."]}}